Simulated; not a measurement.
{"formula": "Ni2Ge", "space_group": "Pnma", "property": "dilute substitutional solute", "of": {"solute": "As"}, "method": {"name": "r²SCAN supercell, relaxed in a fixed cell and corrected for its strain", "program": "dft", "known_error": "In pure non-magnetic metals, plain r²SCAN missed 22 measured heats of solution by 0.13 eV on average and up to 0.5, 32 changes of volume by 0.6 Å³ and up to 3.8, with transition metals' the worst, and 18 bindings with a vacancy by 0.07 eV and up to 0.2, and all three heats at saturation were 0.3 to 0.7 eV too high; no compound was checked."}, "notes": ["One atom of As took the place of one of Ge or Ni in a supercell of 72 atoms that repeats every 9.6 Å, and the atoms were relaxed in the fixed cell. Each of three unlike sites was calculated.", "An element's sites are numbered in the order in which the structure lists them."], "values": {"replaces": "Ge", "heat_of_solution_from_its_element_eV": -0.07, "chemical_potential_of_the_replaced_atom_for_that_heat_from_its_element_eV": -0.4, "heat_of_solution_at_saturation_eV": 0.4, "change_of_volume_Å3_per_solute_atom": 1.2}, "structure": {"cell": {"a": 5.096, "b": 3.788, "c": 7.183}, "sites": [["Ni", "4c", 0.0437, 0.25, 0.2072], ["Ni", "4c", 0.171, 0.25, 0.5604], ["Ge", "4c", 0.2124, 0.25, 0.8867]], "relaxed_in": "r²SCAN", "starting_structure": "a calculated one from the Materials Project"}, "ground_state": {"method": "r²SCAN", "program": "dft", "energy_above_hull_meV_per_atom": 3, "magnetic_order": "none"}, "notes_on_the_results": {"notes": ["Its heat of solution on Ge is −0.07 eV, counted from black As (space group Cmce, not its usual form), so dissolving it gives off heat. That is for the growth of the host that favours the solute most, with a chemical potential, counted from the element at 0 K, of −0.40 eV for Ge, in equilibrium with solid Ni₅Ge₃ from the Materials Project and solid Ni₃Ge from the Materials Project. The heat would be 2.32 eV on Ni1 and 2.71 eV on Ni2, in the growth that favours each. At saturation the heat on Ge is 0.40 eV, with chemical potentials, counted from the elements at 0 K, of −0.47 eV for As and −0.40 eV for Ge, in equilibrium with solid Ni₅Ge₃ from the Materials Project, solid Ni₃Ge from the Materials Project and solid Ni₁₁As₈ from the Materials Project. The higher the heat at saturation, the less dissolves.", "With the As on Ge, relaxing moves the nearest atoms: 10 Ni by between 0.05 Å inwards and 0.06 Å outwards. The As ends 0.05 Å off the site, and as nearest neighbours has 10 Ni at 2.33 to 2.89 Å. By the cell's stress and the host's bulk modulus, each atom of As would swell the crystal by 1.2 Å³, or 10% of a mean atom's volume. This state has no moments, and no run started with one on the solute.", "On Ni1 the As would change the volume by +9.5 Å³, and has 8 Ni at 2.36 to 3.07 Å and 5 Ge at 2.66 to 2.86 Å. On Ni2 it would change the volume by +10.3 Å³, and has 8 Ni at 2.48 to 2.81 Å and 5 Ge at 2.56 to 3.01 Å.", "No site between the atoms was calculated. Each cell was relaxed again after the As had been pushed 0.3 Å off its place, so that no symmetry could hold it. That gained no more than 0.02 eV. A lower form may still have been missed. Zero-point motion and the entropy of vibrations are left out."]}, "run_times": {"this_property": ["Choice of a supercell: 3 s on 16 vCPUs (AMD EPYC).", "r²SCAN single point (12 atoms, 1,080 k-points): 70 s on 16 vCPUs (AMD EPYC).", "r²SCAN single point, 8 runs: from 55 s (12 atoms, 1,080 k-points) to 7.6 min (72 atoms, 180 k-points) on 16 vCPUs (AMD EPYC), summing to 30 min.", "r²SCAN relaxation in a fixed cell, 9 runs (72 atoms, 24 k-points): from 1.9 min (4 steps) to 2.8 min (6 steps) on 16 vCPUs (AMD EPYC), summing to 20 min.", "Together these used 14 vCPU-hours.", "Its runs, timed or not, include those on the perfect crystal, but not any shared ones behind its elements' energies and its competing phases."]}}